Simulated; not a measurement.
{"formula": "Rb2K3AuP2", "space_group": "P6_3/mmc", "property": "effective masses", "method": {"name": "r²SCAN+rVV10 without spin–orbit coupling or phonons, as the bare bands' conductivity masses, averaged over each edge's carriers at 300 K", "program": "The DFT code and BoltzTraP2 26.3.1", "known_error": "In our tests against HSE06 with spin–orbit coupling, r²SCAN's mean masses were 8% off for the electrons of 12 semiconductors and 13% off for the holes of nine, which were mostly too light."}, "notes": ["A carrier's mass is the harmonic mean over directions.", "The distance to the next band is the least at one k-point, among the states within 0.1 eV of the edge."], "caution": "The crystal's structure or ground state is in some doubt; see the notes after the results.", "structure": {"cell": {"a": 5.641, "c": 19.266}, "sites": [["Rb", "4f", "1/3", "2/3", 0.0492], ["K", "2c", "1/3", "2/3", 0.25], ["K", "4e", 0, 0, 0.1512], ["Au", "2d", "1/3", "2/3", 0.75], ["P", "4f", "1/3", "2/3", 0.6263]], "relaxed_in": "r²SCAN+rVV10", "starting_structure": "a calculated one, made by putting other elements into a structure from the Materials Project or the Crystallography Open Database and relaxing it with the learned potential PET-OMat"}, "values": {"electron_mass_mₑ": 0.33, "electron_masses_by_direction_mₑ": {"in the ab plane": 0.38, "along c": 0.26}, "electron_density_of_states_mass_mₑ": 0.33, "effective_density_of_conduction_states_at_300_K_per_cm3": 4.8e+18, "conduction_bottom_at": "Γ", "distance_to_the_next_conduction_band_eV": 0.53, "hole_mass_mₑ": 1.9, "hole_masses_by_direction_mₑ": {"in the ab plane": 2.2, "along c": 1.5}, "hole_density_of_states_mass_mₑ": 4.4, "effective_density_of_valence_states_at_300_K_per_cm3": 2.3e+20, "valence_top_at": "M", "distance_to_the_next_valence_band_eV": 0.0}, "ground_state": {"method": "r²SCAN+rVV10", "program": "dft", "energy_above_hull_meV_per_atom": 0, "magnetic_order": "none"}, "notes_on_the_results": {"notes": ["The remaining notes are on the crystal's structure and ground state.", "At its size, the gap in r²SCAN+rVV10 is typically 20 to 40% too narrow, by our tests, and can be under half the real one."]}, "run_times": {"this_property": ["r²SCAN+rVV10 single point with band energies, 6 runs (16 atoms, 72 k-points): from 7 s (bands at 15 k-points) to 40 s (bands at 320 k-points) on 16 vCPUs, summing to 2.3 min.", "BoltzTraP2, band interpolation and Boltzmann transport (16 atoms, 6 bands, 188 irreducible k-points): 19 s on 4 vCPUs (AMD EPYC).", "Together these used 38 vCPU-minutes."]}}